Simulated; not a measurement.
{"formula": "Dy2ZnS4", "space_group": "Pnma", "property": "large polarons", "method": {"name": "r²SCAN, by Fröhlich's model and Feynman's solution of it, from the band masses, the Born charges and the vibrations at Γ", "program": "our DFT code", "known_error": "In our tests on six simple semiconductors and halides, the electrons' coupling lay within 20% of the value that follows from measurements in five (listed by Devreese, arXiv:cond-mat/0004497) and was half of it in CuCl (whose measured phonon we took from memory), and holes, edges of d or f bands and compounds of Pb, Bi or Po weren't tested; none of those tests used our PAW files with 4f in the core."}, "notes": ["With 4f held in the core, the band edges are those of the other electrons, and the real crystal may have a 4f level between them.", "Masses are in electron masses, at the polar phonons' energy from each band edge, and α is the Fröhlich coupling. The model leaves out short-range forces, which can trap a carrier whatever its α.", "The remaining notes are on the crystal's structure and ground state.", "Dy is calculated as trivalent, with its 4f electrons held in the core, so their moment and levels are left out. Its PAW file is pslibrary's, regenerated with an added f projector that was set by agreement with VASP.", "The gap in r²SCAN is usually too narrow, but the 4f levels that are left out, above all Pr's and Tb's, can really lie inside a wide gap, and make the real one narrower still."], "caution": "The crystal's structure or ground state is in some doubt; see the notes after the results.", "values": {"electron_frohlich_coupling": 1.76, "electron_polaron_binding_meV": 65, "electron_polaron_mass_m_e": 0.89, "hole_frohlich_coupling": 1.77, "hole_polaron_binding_meV": 65, "hole_polaron_mass_m_e": 0.97, "mean_longitudinal_polar_phonon_meV": 36}, "structure": {"cell": {"a": 13.49, "b": 7.879, "c": 6.301}, "sites": [["Dy", "4a", 0, 0, 0], ["Dy", "4c", 0.2336, 0.25, 0.4939], ["Zn", "4c", 0.4081, 0.25, 0.911], ["S", "4c", 0.069, 0.25, 0.7419], ["S", "4c", 0.4098, 0.25, 0.2731], ["S", "8d", 0.1681, 0.5154, 0.2454]], "relaxed_in": "r²SCAN", "starting_structure": "a calculated one from the Materials Project"}, "ground_state": {"method": "r²SCAN", "program": "our DFT code", "energy_above_hull_meV_per_atom": 19, "magnetic_order_without_4f_moments": "none"}, "notes_on_the_results": {"notes": ["ε∞ is 5.52 and ε₀ is 13.6, and 1/ε∞ − 1/ε₀, as a mean over directions, is 0.108. The longitudinal polar modes that screen most lie between 31 and 45 meV.", "Electrons, at Γ: the conductivity mass is 0.59, and α uses ⟨√m⟩² = 0.69. Summed over the polar modes, α is 1.76, and with a mean phonon of 36 meV the length √(ħ/2mω) is 12.4 Å. The polaron is bound by 64.6 meV, and its mass is 0.89. With the band's anisotropy, the coupling is taken to add to the polaron's mass as α = 2.16 would in a round band. By direction and band, the masses run from about 0.28 to 1.7 or more, so one mass stands for them only roughly.", "Holes, at Γ: the conductivity mass is 0.65, and α uses ⟨√m⟩² = 0.70. Summed over the polar modes, α is 1.77, and with a mean phonon of 36 meV the length √(ħ/2mω) is 12.3 Å. The polaron is bound by 65.0 meV, and its mass is 0.97. With the band's anisotropy, the coupling is taken to add to the polaron's mass as α = 2.04 would in a round band. By direction and band, the masses run from about 0.29 to 1.1 or more, so one mass stands for them only roughly.", "The remaining notes are on the crystal's structure and ground state.", "Learned potentials relaxed some other structures of this formula and put them higher, and DFT didn't calculate them, so one may still be lower."]}, "run_times": {"this_property": ["Our DFT code, r²SCAN DFPT Γ-point phonons, permittivity and Born charges with their ground state (28 atoms, 24 k-points, 192-point k-mesh for the field's response in a reduced basis): 13 min on 16 vCPUs (AMD EPYC).", "Our DFT code, r²SCAN single point with band energies (28 atoms, 18 k-points, bands at 56 k-points): 20 s on 16 vCPUs (AMD EPYC).", "Our DFT code, r²SCAN single point with band energies, 3 runs (28 atoms, 18 k-points): from 31 s (bands at 4 k-points) to 34 s (bands at 7 k-points) on 4 vCPUs (Intel Xeon), summing to 99 s.", "Together these used 3.6 vCPU-hours."]}}